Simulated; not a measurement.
{"material": "amorphous Hf₀.₅Sc₀.₅O₁.₅N₀.₁₇ on 4H-SiC", "family": "amorphous insulators on GaN and silicon carbide", "design": {"channel": "4H-SiC", "host": "Sc", "guest": "Hf", "share": 0.5, "nitrogen": 0.1}, "what": "one periodic stack of amorphous Hf₀.₅Sc₀.₅O₁.₅N₀.₁₇ and 4H-SiC(0001), with two interfaces", "formula": "Hf18Sc18C120H24N8O63Si120", "method": "Quenched from the melt with the learned potential PET-MAD, and partly relaxed in r²SCAN with the channel's inner planes held. The barriers use this stack's line-up, HSE06 edges for the channel, and dielectric-dependent PBE0 edges for the vibrating glass. The channel is two mirrored halves, whose backs are capped with hydrogen and face each other across a gap.", "check_against_measurements": {"summary": "Barriers for holes were compared with 18 photoemission values from three groups, mostly of simple oxides on GaN. A change of insulator within one group's values was 0.63 eV off, against 1.03 eV for predicting no change, but among the metal oxides alone it was hardly better than predicting no change. Barriers for electrons failed the same check (1.6 eV off, no better than no change), and oxynitrides, the interface's own dipole and the other properties are unchecked.", "properties": {"barrier for holes": {"bar": "missed, with an error in a change of 0.63 eV, where 0.5 was allowed and predicting no change gives 1.03", "least_change_taken_as_resolved": "0.65 eV"}}, "failed": {"barrier for electrons": "an error in a change of 1.63 eV, against a bar of 0.50 and 1.60 for predicting no change"}}, "known_limit": "Against 12 measured cases on GaN and SiC, ten of this method's conduction edges were within about 0.8 eV, as often high as low. MgO's was about 3 eV too low, and that of an oxide of Al and Ti 1.5 eV too high. So a change in the barrier for electrons between insulators was no better than predicting none.", "caveats": ["By our own rule, a cell is partly crystallised if its cations' strongest Bragg peak is over half a perfect crystal's. Glassy ones have 0.15 to 0.4 of it, and some lie between.", "The hybrid's gaps of these glasses can miss those of real films by about 2 eV either way. Silica's is 9.9 eV against a measured 8.9 (Afanas'ev and Stesmans, 2000), and MgO's barriers on GaN are 2.3 eV for holes and 0.1 for electrons, against a measured 1.2 and 2.8 (Supardan and colleagues, 2019)."], "against_photoemission": "This very pair wasn't compared. In the check's Al₂Hf₂O₇ on 4H-SiC, the insulator's conduction edge over the channel's valence edge is 0.24 eV below one group's measured value, and the barrier for holes is 1.01 eV above one group's measured value. In the check's HfO₂ on 4H-SiC, the insulator's conduction edge over the channel's valence edge is 0.23 eV above one group's measured value, and the barrier for holes is 0.57 eV above one group's measured value. Nitrogen moves the valence edge, and this design may miss by another amount.", "quench_ps": 13.8, "partly_crystallised": false, "strongest_bragg_peak_of_the_cations": 0.317, "barriers_ev": {"electrons": 0.016, "holes": 1.904}, "r2scan_gap_at_one_k_point_ev": 2.374, "largest_force_left_ev_angstrom": 0.048, "structure_from_learned_potential": {"lattice_angstrom": [[9.228, 5.328, 0.0], [-9.228, 5.328, 0.0], [0.0, 0.0, 43.921]], "sites_fractional": [["Si", 0.0008, 0.5091, 0.6239], ["Si", 0.17, 0.8436, 0.6258], ["Si", 0.9983, 0.006, 0.6259], ["Si", 0.1672, 0.3385, 0.6251], ["Si", 0.3318, 0.6712, 0.6257], ["Si", 0.3345, 0.1746, 0.6238], ["Si", 0.5025, 0.5068, 0.6224], ["Si", 0.6692, 0.8376, 0.6237], ["Si", 0.5002, 0.0098, 0.6242], ["Si", 0.6664, 0.3384, 0.6229], ["Si", 0.8343, 0.6711, 0.6233], ["Si", 0.8329, 0.1724, 0.6226], ["C", 0.1688, 0.6744, 0.6103], ["C", 0.3347, 0.0079, 0.6098], ["C", 0.1661, 0.1712, 0.6106], ["C", 0.3337, 0.5057, 0.6102], ["C", 0.5002, 0.8387, 0.6115], ["C", 0.4997, 0.3388, 0.609], ["C", 0.6685, 0.6721, 0.609], ["C", 0.833, 0.0042, 0.6095], ["C", 0.6663, 0.1711, 0.6088], ["C", 0.8341, 0.5051, 0.6092], ["C", 0.001, 0.8395, 0.6106], ["C", 0.0018, 0.3403, 0.6101], ["Si", 0.1672, 0.6682, 0.5672], ["Si", 0.3333, 0.0013, 0.5668], ["Si", 0.1663, 0.1671, 0.5672], ["Si", 0.3329, 0.5009, 0.5669], ["Si", 0.4997, 0.8341, 0.5673], ["Si", 0.4995, 0.3338, 0.5663], ["Si", 0.6672, 0.6677, 0.5663], ["Si", 0.8334, 0.0003, 0.5667], ["Si", 0.6662, 0.1669, 0.5663], ["Si", 0.8338, 0.5009, 0.5665], ["Si", 0.0005, 0.8346, 0.5673], ["Si", 0.0007, 0.3348, 0.5669], ["C", 0.1667, 0.5, 0.5524], ["C", 0.3333, 0.8333, 0.5524], ["C", 0.1667, 1.0, 0.5524], ["C", 0.3333, 0.3333, 0.5524], ["C", 0.5, 0.6667, 0.5524], ["C", 0.5, 0.1667, 0.5524], ["C", 0.6667, 0.5, 0.5524], ["C", 0.8333, 0.8333, 0.5524], ["C", 0.6667, 1.0, 0.5524], ["C", 0.8333, 0.3333, 0.5524], ["C", 0.0, 0.6667, 0.5524], ["C", 0.0, 0.1667, 0.5524], ["Si", 0.1667, 0.5, 0.5093], ["Si", 0.3333, 0.8333, 0.5093], ["Si", 0.1667, 1.0, 0.5093], ["Si", 0.3333, 0.3333, 0.5093], ["Si", 0.5, 0.6667, 0.5093], ["Si", 0.5, 0.1667, 0.5093], ["Si", 0.6667, 0.5, 0.5093], ["Si", 0.8333, 0.8333, 0.5093], ["Si", 0.6667, 1.0, 0.5093], ["Si", 0.8333, 0.3333, 0.5093], ["Si", 0.0, 0.6667, 0.5093], ["Si", 0.0, 0.1667, 0.5093], ["C", 0.1667, 0.6667, 0.4949], ["C", 0.3333, 0.0, 0.4949], ["C", 0.1667, 0.1667, 0.4949], ["C", 0.3333, 0.5, 0.4949], ["C", 0.5, 0.8333, 0.4949], ["C", 0.5, 0.3333, 0.4949], ["C", 0.6667, 0.6667, 0.4949], ["C", 0.8333, 0.0, 0.4949], ["C", 0.6667, 0.1667, 0.4949], ["C", 0.8333, 0.5, 0.4949], ["C", 0.0, 0.8333, 0.4949], ["C", 0.0, 0.3333, 0.4949], ["Si", 0.1667, 0.6667, 0.4519], ["Si", 0.3333, 0.0, 0.4519], ["Si", 0.1667, 0.1667, 0.4519], ["Si", 0.3333, 0.5, 0.4519], ["Si", 0.5, 0.8333, 0.4519], ["Si", 0.5, 0.3333, 0.4519], ["Si", 0.6667, 0.6667, 0.4519], ["Si", 0.8333, 0.0, 0.4519], ["Si", 0.6667, 0.1667, 0.4519], ["Si", 0.8333, 0.5, 0.4519], ["Si", 0.0, 0.8333, 0.4519], ["Si", 0.0, 0.3333, 0.4519], ["C", 1.0, 0.5, 0.4378], ["C", 0.1667, 0.8333, 0.4378], ["C", 0.0, 0.0, 0.4378], ["C", 0.1667, 0.3333, 0.4378], ["C", 0.3333, 0.6667, 0.4378], ["C", 0.3333, 0.1667, 0.4378], ["C", 0.5, 0.5, 0.4378], ["C", 0.6667, 0.8333, 0.4378], ["C", 0.5, 1.0, 0.4378], ["C", 0.6667, 0.3333, 0.4378], ["C", 0.8333, 0.6667, 0.4378], ["C", 0.8333, 0.1667, 0.4378], ["Si", 1.0, 0.5, 0.3946], ["Si", 0.1667, 0.8333, 0.3946], ["Si", 0.0, 0.0, 0.3946], ["Si", 0.1667, 0.3333, 0.3946], ["Si", 0.3333, 0.6667, 0.3946], ["Si", 0.3333, 0.1667, 0.3946], ["Si", 0.5, 0.5, 0.3946], ["Si", 0.6667, 0.8333, 0.3946], ["Si", 0.5, 1.0, 0.3946], ["Si", 0.6667, 0.3333, 0.3946], ["Si", 0.8333, 0.6667, 0.3946], ["Si", 0.8333, 0.1667, 0.3946], ["C", 0.1667, 0.6667, 0.3803], ["C", 0.3333, 0.0, 0.3803], ["C", 0.1667, 0.1667, 0.3803], ["C", 0.3333, 0.5, 0.3803], ["C", 0.5, 0.8333, 0.3803], ["C", 0.5, 0.3333, 0.3803], ["C", 0.6667, 0.6667, 0.3803], ["C", 0.8333, 0.0, 0.3803], ["C", 0.6667, 0.1667, 0.3803], ["C", 0.8333, 0.5, 0.3803], ["C", 0.0, 0.8333, 0.3803], ["C", 0.0, 0.3333, 0.3803], ["H", 0.1667, 0.6667, 0.3559], ["H", 0.3333, 0.0, 0.3559], ["H", 0.1667, 0.1667, 0.3559], ["H", 0.3333, 0.5, 0.3559], ["H", 0.5, 0.8333, 0.3559], ["H", 0.5, 0.3333, 0.3559], ["H", 0.6667, 0.6667, 0.3559], ["H", 0.8333, 0.0, 0.3559], ["H", 0.6667, 0.1667, 0.3559], ["H", 0.8333, 0.5, 0.3559], ["H", 0.0, 0.8333, 0.3559], ["H", 0.0, 0.3333, 0.3559], ["Si", 0.9996, 0.4968, 0.9995], ["Si", 0.1696, 0.8309, 0.9997], ["Si", 0.9997, 0.9967, 0.9988], ["Si", 0.162, 0.3282, 0.0002], ["Si", 0.332, 0.6594, 0.9978], ["Si", 0.3397, 0.1672, 0.9981], ["Si", 0.5004, 0.4978, 0.9995], ["Si", 0.6667, 0.8272, 0.9981], ["Si", 0.5024, 0.0034, 0.9998], ["Si", 0.6726, 0.3354, 0.0027], ["Si", 0.8365, 0.6634, 0.001], ["Si", 0.8345, 0.1633, 0.9994], ["C", 0.1686, 0.6637, 0.0133], ["C", 0.3351, 0.0006, 0.0141], ["C", 0.1688, 0.1636, 0.0128], ["C", 0.3325, 0.4956, 0.0135], ["C", 0.4993, 0.8307, 0.0124], ["C", 0.5009, 0.3326, 0.0141], ["C", 0.6668, 0.6631, 0.0141], ["C", 0.833, 0.9956, 0.0134], ["C", 0.6697, 0.1655, 0.0147], ["C", 0.8377, 0.5006, 0.0159], ["C", 0.0022, 0.8325, 0.014], ["C", 0.9985, 0.3298, 0.0147], ["Si", 0.1674, 0.6662, 0.0567], ["Si", 0.3336, 0.0004, 0.057], ["Si", 0.1671, 0.1658, 0.0567], ["Si", 0.3333, 0.4996, 0.0569], ["Si", 0.4996, 0.8328, 0.0564], ["Si", 0.4993, 0.333, 0.0573], ["Si", 0.6665, 0.6662, 0.0571], ["Si", 0.8332, 0.9991, 0.0568], ["Si", 0.6674, 0.1662, 0.0575], ["Si", 0.8345, 0.5005, 0.058], ["Si", 0.0005, 0.8336, 0.0571], ["Si", 0.9995, 0.3327, 0.0573], ["C", 0.1667, 0.5, 0.0715], ["C", 0.3333, 0.8333, 0.0715], ["C", 0.1667, 1.0, 0.0715], ["C", 0.3333, 0.3333, 0.0715], ["C", 0.5, 0.6667, 0.0715], ["C", 0.5, 0.1667, 0.0715], ["C", 0.6667, 0.5, 0.0715], ["C", 0.8333, 0.8333, 0.0715], ["C", 0.6667, 1.0, 0.0715], ["C", 0.8333, 0.3333, 0.0715], ["C", 0.0, 0.6667, 0.0715], ["C", 0.0, 0.1667, 0.0715], ["Si", 0.1667, 0.5, 0.1147], ["Si", 0.3333, 0.8333, 0.1147], ["Si", 0.1667, 1.0, 0.1147], ["Si", 0.3333, 0.3333, 0.1147], ["Si", 0.5, 0.6667, 0.1147], ["Si", 0.5, 0.1667, 0.1147], ["Si", 0.6667, 0.5, 0.1147], ["Si", 0.8333, 0.8333, 0.1147], ["Si", 0.6667, 1.0, 0.1147], ["Si", 0.8333, 0.3333, 0.1147], ["Si", 0.0, 0.6667, 0.1147], ["Si", 0.0, 0.1667, 0.1147], ["C", 0.1667, 0.6667, 0.129], ["C", 0.3333, 0.0, 0.129], ["C", 0.1667, 0.1667, 0.129], ["C", 0.3333, 0.5, 0.129], ["C", 0.5, 0.8333, 0.129], ["C", 0.5, 0.3333, 0.129], ["C", 0.6667, 0.6667, 0.129], ["C", 0.8333, 0.0, 0.129], ["C", 0.6667, 0.1667, 0.129], ["C", 0.8333, 0.5, 0.129], ["C", 0.0, 0.8333, 0.129], ["C", 0.0, 0.3333, 0.129], ["Si", 0.1667, 0.6667, 0.172], ["Si", 0.3333, 0.0, 0.172], ["Si", 0.1667, 0.1667, 0.172], ["Si", 0.3333, 0.5, 0.172], ["Si", 0.5, 0.8333, 0.172], ["Si", 0.5, 0.3333, 0.172], ["Si", 0.6667, 0.6667, 0.172], ["Si", 0.8333, 0.0, 0.172], ["Si", 0.6667, 0.1667, 0.172], ["Si", 0.8333, 0.5, 0.172], ["Si", 0.0, 0.8333, 0.172], ["Si", 0.0, 0.3333, 0.172], ["C", 1.0, 0.5, 0.1862], ["C", 0.1667, 0.8333, 0.1862], ["C", 0.0, 0.0, 0.1862], ["C", 0.1667, 0.3333, 0.1862], ["C", 0.3333, 0.6667, 0.1862], ["C", 0.3333, 0.1667, 0.1862], ["C", 0.5, 0.5, 0.1862], ["C", 0.6667, 0.8333, 0.1862], ["C", 0.5, 1.0, 0.1862], ["C", 0.6667, 0.3333, 0.1862], ["C", 0.8333, 0.6667, 0.1862], ["C", 0.8333, 0.1667, 0.1862], ["Si", 1.0, 0.5, 0.2293], ["Si", 0.1667, 0.8333, 0.2293], ["Si", 0.0, 0.0, 0.2293], ["Si", 0.1667, 0.3333, 0.2293], ["Si", 0.3333, 0.6667, 0.2293], ["Si", 0.3333, 0.1667, 0.2293], ["Si", 0.5, 0.5, 0.2293], ["Si", 0.6667, 0.8333, 0.2293], ["Si", 0.5, 1.0, 0.2293], ["Si", 0.6667, 0.3333, 0.2293], ["Si", 0.8333, 0.6667, 0.2293], ["Si", 0.8333, 0.1667, 0.2293], ["C", 0.1667, 0.6667, 0.2437], ["C", 0.3333, 0.0, 0.2437], ["C", 0.1667, 0.1667, 0.2437], ["C", 0.3333, 0.5, 0.2437], ["C", 0.5, 0.8333, 0.2437], ["C", 0.5, 0.3333, 0.2437], ["C", 0.6667, 0.6667, 0.2437], ["C", 0.8333, 0.0, 0.2437], ["C", 0.6667, 0.1667, 0.2437], ["C", 0.8333, 0.5, 0.2437], ["C", 0.0, 0.8333, 0.2437], ["C", 0.0, 0.3333, 0.2437], ["H", 0.1667, 0.6667, 0.268], ["H", 0.3333, 0.0, 0.268], ["H", 0.1667, 0.1667, 0.268], ["H", 0.3333, 0.5, 0.268], ["H", 0.5, 0.8333, 0.268], ["H", 0.5, 0.3333, 0.268], ["H", 0.6667, 0.6667, 0.268], ["H", 0.8333, 0.0, 0.268], ["H", 0.6667, 0.1667, 0.268], ["H", 0.8333, 0.5, 0.268], ["H", 0.0, 0.8333, 0.268], ["H", 0.0, 0.3333, 0.268], ["O", 0.3, 0.9628, 0.8351], ["O", 0.8576, 0.8255, 0.7898], ["Sc", 0.5127, 0.8568, 0.686], ["O", 0.7193, 0.2508, 0.8447], ["Sc", 0.5838, 0.0412, 0.7468], ["O", 0.7585, 0.2888, 0.9114], ["O", 0.6802, 0.3445, 0.9664], ["O", 0.0883, 0.6154, 0.7239], ["O", 0.393, 0.8885, 0.7187], ["O", 0.8237, 0.8181, 0.9087], ["O", 0.7829, 0.5212, 0.7673], ["Sc", 0.7217, 0.2434, 0.6895], ["O", 0.8378, 0.9253, 0.8418], ["N", 0.1554, 0.9259, 0.8943], ["Sc", 0.1668, 0.7909, 0.8619], ["Sc", 0.8287, 0.2647, 0.8081], ["O", 0.8278, 0.6688, 0.6609], ["Sc", 0.6307, 0.3656, 0.8637], ["O", 0.279, 0.6666, 0.7759], ["Hf", 0.9968, 0.0928, 0.8174], ["O", 0.2875, 0.2155, 0.7212], ["O", 0.2709, 0.2687, 0.9027], ["Hf", 0.9235, 0.4355, 0.7494], ["O", 0.9618, 0.3232, 0.7116], ["O", 0.3142, 0.4407, 0.7801], ["O", 0.3417, 0.1894, 0.6622], ["Hf", 0.1359, 0.4877, 0.6896], ["O", 0.1116, 0.1035, 0.8545], ["O", 0.7856, 0.4234, 0.7157], ["Hf", 0.6946, 0.6435, 0.9351], ["N", 0.1505, 0.1133, 0.7856], ["Hf", 0.2191, 0.8024, 0.7491], ["Sc", 0.3858, 0.8434, 0.8116], ["Hf", 0.9845, 0.9029, 0.7501], ["O", 0.9737, 0.7387, 0.8464], ["O", 0.3046, 0.4525, 0.8383], ["Hf", 0.4395, 0.6409, 0.7552], ["O", 0.8428, 0.1586, 0.9618], ["Sc", 0.824, 0.9909, 0.9326], ["Sc", 0.1251, 0.295, 0.8767], ["O", 0.6756, 0.5212, 0.8294], ["Sc", 0.3002, 0.4326, 0.9346], ["O", 0.9923, 0.4861, 0.963], ["O", 0.0197, 0.2885, 0.8314], ["Hf", 0.5707, 0.2809, 0.9293], ["O", 0.3518, 0.1684, 0.9595], ["O", 0.3821, 0.9845, 0.7765], ["Sc", 0.904, 0.095, 0.6932], ["Hf", 0.6851, 0.858, 0.8069], ["Hf", 0.353, 0.3637, 0.6887], ["O", 0.531, 0.176, 0.7189], ["O", 0.3297, 0.6712, 0.664], ["Hf", 0.3187, 0.0245, 0.6935], ["O", 0.5533, 0.8823, 0.8345], ["O", 0.4228, 0.2625, 0.8382], ["O", 0.5467, 0.4823, 0.7179], ["Sc", 0.9561, 0.3388, 0.9332], ["O", 0.2776, 0.4681, 0.7218], ["O", 0.0007, 0.9962, 0.9606], ["Hf", 0.8765, 0.6451, 0.8045], ["O", 0.6938, 0.0385, 0.71], ["O", 0.5489, 0.8597, 0.7717], ["O", 0.3398, 0.6485, 0.9598], ["O", 0.9612, 0.4915, 0.8012], ["Sc", 0.9558, 0.8894, 0.8736], ["O", 0.9851, 0.0171, 0.6625], ["Hf", 0.6088, 0.3669, 0.7432], ["O", 0.6632, 0.3347, 0.6593], ["O", 0.8353, 0.656, 0.9638], ["O", 0.4729, 0.3058, 0.781], ["Sc", 0.1679, 0.9858, 0.9399], ["Hf", 0.6784, 0.6723, 0.6923], ["O", 0.0443, 0.3498, 0.7707], ["O", 0.1511, 0.4419, 0.9071], ["O", 0.0617, 0.7756, 0.7782], ["Hf", 0.1698, 0.4886, 0.8091], ["O", 0.9901, 0.0878, 0.7345], ["Hf", 0.4634, 0.4497, 0.8139], ["O", 0.1482, 0.324, 0.9628], ["O", 0.5407, 0.725, 0.7157], ["O", 0.4971, 0.0179, 0.6622], ["N", 0.623, 0.4639, 0.9058], ["O", 0.225, 0.6706, 0.8348], ["Sc", 0.0035, 0.7306, 0.6916], ["O", 0.6672, 0.8268, 0.6619], ["O", 0.5063, 0.0143, 0.9626], ["O", 0.8296, 0.1768, 0.6597], ["Sc", 0.4963, 0.847, 0.9425], ["O", 0.1744, 0.8378, 0.9628], ["N", 0.663, 0.8155, 0.9586], ["Sc", 0.7077, 0.1257, 0.8834], ["O", 0.6311, 0.9506, 0.9086], ["O", 0.5121, 0.5122, 0.6601], ["Hf", 0.168, 0.2651, 0.7511], ["O", 0.5664, 0.644, 0.7904], ["O", 0.9198, 0.1594, 0.8977], ["Hf", 0.3304, 0.1128, 0.8016], ["O", 0.729, 0.2483, 0.7653], ["N", 0.1781, 0.3511, 0.6646], ["O", 0.4995, 0.4983, 0.9611], ["N", 0.8528, 0.7717, 0.7181], ["O", 0.008, 0.5266, 0.6615], ["N", 0.1787, 0.8641, 0.6643], ["Sc", 0.2993, 0.1262, 0.8757], ["O", 0.8154, 0.0713, 0.7959], ["O", 0.499, 0.1623, 0.8892], ["N", 0.1514, 0.913, 0.7235]]}, "structure_after_r2scan": {"lattice_angstrom": [[9.228, 5.328, 0.0], [-9.228, 5.328, 0.0], [0.0, 0.0, 43.921]], "sites_fractional": [["Si", 0.9989, 0.5025, 0.6241], ["Si", 0.1661, 0.8361, 0.6257], ["Si", 0.9966, 0.0008, 0.6258], ["Si", 0.1673, 0.3328, 0.6244], ["Si", 0.3286, 0.6637, 0.6253], ["Si", 0.3327, 0.1672, 0.6233], ["Si", 0.5001, 0.5008, 0.6221], ["Si", 0.668, 0.832, 0.6242], ["Si", 0.4977, 0.0022, 0.624], ["Si", 0.6638, 0.3343, 0.6229], ["Si", 0.8323, 0.6659, 0.6229], ["Si", 0.8317, 0.1679, 0.6232], ["C", 0.1661, 0.6683, 0.6103], ["C", 0.3326, 0.0011, 0.6098], ["C", 0.1648, 0.1653, 0.6102], ["C", 0.3327, 0.5011, 0.6097], ["C", 0.4985, 0.8327, 0.6117], ["C", 0.4976, 0.3336, 0.6087], ["C", 0.6666, 0.6672, 0.6091], ["C", 0.8312, 0.0001, 0.61], ["C", 0.6646, 0.1665, 0.6093], ["C", 0.8328, 0.5, 0.6094], ["C", 0.9988, 0.8348, 0.6105], ["C", 0.0002, 0.335, 0.6103], ["Si", 0.1666, 0.667, 0.5671], ["Si", 0.333, 0.0001, 0.5668], ["Si", 0.166, 0.166, 0.567], ["Si", 0.3328, 0.5002, 0.5667], ["Si", 0.4996, 0.833, 0.5673], ["Si", 0.4992, 0.333, 0.5662], ["Si", 0.6669, 0.6671, 0.5663], ["Si", 0.8329, 0.9996, 0.5669], ["Si", 0.666, 0.1663, 0.5665], ["Si", 0.8336, 0.5, 0.5665], ["Si", 0.0001, 0.8339, 0.5672], ["Si", 0.0003, 0.3338, 0.5669], ["C", 0.1667, 0.5, 0.5524], ["C", 0.3333, 0.8333, 0.5524], ["C", 0.1667, 1.0, 0.5524], ["C", 0.3333, 0.3333, 0.5524], ["C", 0.5, 0.6667, 0.5524], ["C", 0.5, 0.1667, 0.5524], ["C", 0.6667, 0.5, 0.5524], ["C", 0.8333, 0.8333, 0.5524], ["C", 0.6667, 1.0, 0.5524], ["C", 0.8333, 0.3333, 0.5524], ["C", 0.0, 0.6667, 0.5524], ["C", 0.0, 0.1667, 0.5524], ["Si", 0.1667, 0.5, 0.5093], ["Si", 0.3333, 0.8333, 0.5093], ["Si", 0.1667, 1.0, 0.5093], ["Si", 0.3333, 0.3333, 0.5093], ["Si", 0.5, 0.6667, 0.5093], ["Si", 0.5, 0.1667, 0.5093], ["Si", 0.6667, 0.5, 0.5093], ["Si", 0.8333, 0.8333, 0.5093], ["Si", 0.6667, 1.0, 0.5093], ["Si", 0.8333, 0.3333, 0.5093], ["Si", 0.0, 0.6667, 0.5093], ["Si", 0.0, 0.1667, 0.5093], ["C", 0.1667, 0.6667, 0.4949], ["C", 0.3333, 0.0, 0.4949], ["C", 0.1667, 0.1667, 0.4949], ["C", 0.3333, 0.5, 0.4949], ["C", 0.5, 0.8333, 0.4949], ["C", 0.5, 0.3333, 0.4949], ["C", 0.6667, 0.6667, 0.4949], ["C", 0.8333, 0.0, 0.4949], ["C", 0.6667, 0.1667, 0.4949], ["C", 0.8333, 0.5, 0.4949], ["C", 0.0, 0.8333, 0.4949], ["C", 0.0, 0.3333, 0.4949], ["Si", 0.1667, 0.6667, 0.4519], ["Si", 0.3333, 0.0, 0.4519], ["Si", 0.1667, 0.1667, 0.4519], ["Si", 0.3333, 0.5, 0.4519], ["Si", 0.5, 0.8333, 0.4519], ["Si", 0.5, 0.3333, 0.4519], ["Si", 0.6667, 0.6667, 0.4519], ["Si", 0.8333, 0.0, 0.4519], ["Si", 0.6667, 0.1667, 0.4519], ["Si", 0.8333, 0.5, 0.4519], ["Si", 0.0, 0.8333, 0.4519], ["Si", 0.0, 0.3333, 0.4519], ["C", 1.0, 0.5, 0.4378], ["C", 0.1667, 0.8333, 0.4378], ["C", 0.0, 0.0, 0.4378], ["C", 0.1667, 0.3333, 0.4378], ["C", 0.3333, 0.6667, 0.4378], ["C", 0.3333, 0.1667, 0.4378], ["C", 0.5, 0.5, 0.4378], ["C", 0.6667, 0.8333, 0.4378], ["C", 0.5, 1.0, 0.4378], ["C", 0.6667, 0.3333, 0.4378], ["C", 0.8333, 0.6667, 0.4378], ["C", 0.8333, 0.1667, 0.4378], ["Si", 1.0, 0.5, 0.3946], ["Si", 0.1667, 0.8333, 0.3946], ["Si", 0.0, 0.0, 0.3946], ["Si", 0.1667, 0.3333, 0.3946], ["Si", 0.3333, 0.6667, 0.3946], ["Si", 0.3333, 0.1667, 0.3946], ["Si", 0.5, 0.5, 0.3946], ["Si", 0.6667, 0.8333, 0.3946], ["Si", 0.5, 1.0, 0.3946], ["Si", 0.6667, 0.3333, 0.3946], ["Si", 0.8333, 0.6667, 0.3946], ["Si", 0.8333, 0.1667, 0.3946], ["C", 0.1667, 0.6667, 0.3803], ["C", 0.3333, 0.0, 0.3803], ["C", 0.1667, 0.1667, 0.3803], ["C", 0.3333, 0.5, 0.3803], ["C", 0.5, 0.8333, 0.3803], ["C", 0.5, 0.3333, 0.3803], ["C", 0.6667, 0.6667, 0.3803], ["C", 0.8333, 0.0, 0.3803], ["C", 0.6667, 0.1667, 0.3803], ["C", 0.8333, 0.5, 0.3803], ["C", 0.0, 0.8333, 0.3803], ["C", 0.0, 0.3333, 0.3803], ["H", 0.1667, 0.6667, 0.3559], ["H", 0.3333, 0.0, 0.3559], ["H", 0.1667, 0.1667, 0.3559], ["H", 0.3333, 0.5, 0.3559], ["H", 0.5, 0.8333, 0.3559], ["H", 0.5, 0.3333, 0.3559], ["H", 0.6667, 0.6667, 0.3559], ["H", 0.8333, 0.0, 0.3559], ["H", 0.6667, 0.1667, 0.3559], ["H", 0.8333, 0.5, 0.3559], ["H", 0.0, 0.8333, 0.3559], ["H", 0.0, 0.3333, 0.3559], ["Si", 0.0001, 0.4968, 0.9992], ["Si", 0.169, 0.8331, 0.9998], ["Si", 0.9998, 0.9969, 0.9992], ["Si", 0.1643, 0.3303, 0.0009], ["Si", 0.331, 0.6649, 0.9983], ["Si", 0.3357, 0.1681, 0.9991], ["Si", 0.4983, 0.4988, 0.0005], ["Si", 0.6658, 0.8267, 0.9986], ["Si", 0.5031, 0.0076, 0.9995], ["Si", 0.6708, 0.3374, 0.0029], ["Si", 0.8355, 0.6634, 0.0011], ["Si", 0.8359, 0.1636, 0.9994], ["C", 0.1664, 0.6652, 0.0135], ["C", 0.3353, 0.0022, 0.0139], ["C", 0.167, 0.1641, 0.0136], ["C", 0.3322, 0.4991, 0.0139], ["C", 0.5006, 0.8349, 0.0125], ["C", 0.4992, 0.3331, 0.0146], ["C", 0.6666, 0.6633, 0.0144], ["C", 0.8328, 0.9957, 0.0134], ["C", 0.6708, 0.1681, 0.0143], ["C", 0.8379, 0.501, 0.0156], ["C", 0.0012, 0.8325, 0.014], ["C", 0.9993, 0.3306, 0.0146], ["Si", 0.1665, 0.6662, 0.0567], ["Si", 0.3338, 0.0006, 0.057], ["Si", 0.1666, 0.1657, 0.057], ["Si", 0.333, 0.5001, 0.0571], ["Si", 0.5, 0.8338, 0.0564], ["Si", 0.499, 0.3331, 0.0575], ["Si", 0.6664, 0.6661, 0.0573], ["Si", 0.8331, 0.999, 0.0568], ["Si", 0.6677, 0.1664, 0.0573], ["Si", 0.8349, 0.5006, 0.0578], ["Si", 0.0001, 0.8332, 0.0571], ["Si", 0.9995, 0.3328, 0.0573], ["C", 0.1667, 0.5, 0.0715], ["C", 0.3333, 0.8333, 0.0715], ["C", 0.1667, 1.0, 0.0715], ["C", 0.3333, 0.3333, 0.0715], ["C", 0.5, 0.6667, 0.0715], ["C", 0.5, 0.1667, 0.0715], ["C", 0.6667, 0.5, 0.0715], ["C", 0.8333, 0.8333, 0.0715], ["C", 0.6667, 1.0, 0.0715], ["C", 0.8333, 0.3333, 0.0715], ["C", 0.0, 0.6667, 0.0715], ["C", 0.0, 0.1667, 0.0715], ["Si", 0.1667, 0.5, 0.1147], ["Si", 0.3333, 0.8333, 0.1147], ["Si", 0.1667, 1.0, 0.1147], ["Si", 0.3333, 0.3333, 0.1147], ["Si", 0.5, 0.6667, 0.1147], ["Si", 0.5, 0.1667, 0.1147], ["Si", 0.6667, 0.5, 0.1147], ["Si", 0.8333, 0.8333, 0.1147], ["Si", 0.6667, 1.0, 0.1147], ["Si", 0.8333, 0.3333, 0.1147], ["Si", 0.0, 0.6667, 0.1147], ["Si", 0.0, 0.1667, 0.1147], ["C", 0.1667, 0.6667, 0.129], ["C", 0.3333, 0.0, 0.129], ["C", 0.1667, 0.1667, 0.129], ["C", 0.3333, 0.5, 0.129], ["C", 0.5, 0.8333, 0.129], ["C", 0.5, 0.3333, 0.129], ["C", 0.6667, 0.6667, 0.129], ["C", 0.8333, 0.0, 0.129], ["C", 0.6667, 0.1667, 0.129], ["C", 0.8333, 0.5, 0.129], ["C", 0.0, 0.8333, 0.129], ["C", 0.0, 0.3333, 0.129], ["Si", 0.1667, 0.6667, 0.172], ["Si", 0.3333, 0.0, 0.172], ["Si", 0.1667, 0.1667, 0.172], ["Si", 0.3333, 0.5, 0.172], ["Si", 0.5, 0.8333, 0.172], ["Si", 0.5, 0.3333, 0.172], ["Si", 0.6667, 0.6667, 0.172], ["Si", 0.8333, 0.0, 0.172], ["Si", 0.6667, 0.1667, 0.172], ["Si", 0.8333, 0.5, 0.172], ["Si", 0.0, 0.8333, 0.172], ["Si", 0.0, 0.3333, 0.172], ["C", 1.0, 0.5, 0.1862], ["C", 0.1667, 0.8333, 0.1862], ["C", 0.0, 0.0, 0.1862], ["C", 0.1667, 0.3333, 0.1862], ["C", 0.3333, 0.6667, 0.1862], ["C", 0.3333, 0.1667, 0.1862], ["C", 0.5, 0.5, 0.1862], ["C", 0.6667, 0.8333, 0.1862], ["C", 0.5, 1.0, 0.1862], ["C", 0.6667, 0.3333, 0.1862], ["C", 0.8333, 0.6667, 0.1862], ["C", 0.8333, 0.1667, 0.1862], ["Si", 1.0, 0.5, 0.2293], ["Si", 0.1667, 0.8333, 0.2293], ["Si", 0.0, 0.0, 0.2293], ["Si", 0.1667, 0.3333, 0.2293], ["Si", 0.3333, 0.6667, 0.2293], ["Si", 0.3333, 0.1667, 0.2293], ["Si", 0.5, 0.5, 0.2293], ["Si", 0.6667, 0.8333, 0.2293], ["Si", 0.5, 1.0, 0.2293], ["Si", 0.6667, 0.3333, 0.2293], ["Si", 0.8333, 0.6667, 0.2293], ["Si", 0.8333, 0.1667, 0.2293], ["C", 0.1667, 0.6667, 0.2437], ["C", 0.3333, 0.0, 0.2437], ["C", 0.1667, 0.1667, 0.2437], ["C", 0.3333, 0.5, 0.2437], ["C", 0.5, 0.8333, 0.2437], ["C", 0.5, 0.3333, 0.2437], ["C", 0.6667, 0.6667, 0.2437], ["C", 0.8333, 0.0, 0.2437], ["C", 0.6667, 0.1667, 0.2437], ["C", 0.8333, 0.5, 0.2437], ["C", 0.0, 0.8333, 0.2437], ["C", 0.0, 0.3333, 0.2437], ["H", 0.1667, 0.6667, 0.268], ["H", 0.3333, 0.0, 0.268], ["H", 0.1667, 0.1667, 0.268], ["H", 0.3333, 0.5, 0.268], ["H", 0.5, 0.8333, 0.268], ["H", 0.5, 0.3333, 0.268], ["H", 0.6667, 0.6667, 0.268], ["H", 0.8333, 0.0, 0.268], ["H", 0.6667, 0.1667, 0.268], ["H", 0.8333, 0.5, 0.268], ["H", 0.0, 0.8333, 0.268], ["H", 0.0, 0.3333, 0.268], ["O", 0.2796, 0.9196, 0.8349], ["O", 0.8396, 0.7851, 0.7898], ["Sc", 0.5008, 0.8325, 0.6863], ["O", 0.7138, 0.229, 0.8458], ["Sc", 0.5669, 0.0085, 0.7476], ["O", 0.7762, 0.2818, 0.9119], ["O", 0.6732, 0.3506, 0.9666], ["O", 0.0712, 0.5801, 0.7249], ["O", 0.3774, 0.8569, 0.7188], ["O", 0.8143, 0.7972, 0.9091], ["O", 0.7759, 0.4888, 0.7654], ["Sc", 0.6745, 0.1956, 0.6858], ["O", 0.8232, 0.8889, 0.8417], ["N", 0.1388, 0.8769, 0.8935], ["Sc", 0.1427, 0.7404, 0.8618], ["Sc", 0.8148, 0.232, 0.8087], ["O", 0.824, 0.6584, 0.6604], ["Sc", 0.6094, 0.3321, 0.8637], ["O", 0.2641, 0.6304, 0.7759], ["Hf", 0.9816, 0.0581, 0.817], ["O", 0.2598, 0.1827, 0.7185], ["O", 0.2406, 0.1826, 0.9041], ["Hf", 0.9121, 0.3954, 0.7496], ["O", 0.9917, 0.2918, 0.7156], ["O", 0.2954, 0.4024, 0.7782], ["O", 0.3381, 0.1736, 0.6617], ["Hf", 0.135, 0.4694, 0.6892], ["O", 0.1028, 0.0595, 0.852], ["O", 0.7727, 0.3611, 0.7159], ["Hf", 0.6824, 0.6219, 0.9356], ["N", 0.1313, 0.081, 0.7838], ["Hf", 0.2043, 0.7687, 0.7494], ["Sc", 0.3658, 0.8013, 0.8118], ["Hf", 0.9665, 0.8655, 0.7502], ["O", 0.9508, 0.692, 0.8466], ["O", 0.2912, 0.4077, 0.8373], ["Hf", 0.4263, 0.6083, 0.7545], ["O", 0.8489, 0.1554, 0.9618], ["Sc", 0.8226, 0.9753, 0.9336], ["Sc", 0.1271, 0.2545, 0.8763], ["O", 0.6572, 0.4832, 0.8279], ["Sc", 0.3142, 0.352, 0.9346], ["O", 0.9964, 0.4793, 0.9625], ["O", 0.0059, 0.252, 0.8331], ["Hf", 0.589, 0.2514, 0.9296], ["O", 0.3373, 0.1757, 0.9603], ["O", 0.3676, 0.9483, 0.7767], ["Sc", 0.8884, 0.0719, 0.6931], ["Hf", 0.6684, 0.8194, 0.807], ["Hf", 0.3488, 0.3427, 0.6878], ["O", 0.5055, 0.142, 0.7193], ["O", 0.3232, 0.6571, 0.6636], ["Hf", 0.2977, 0.0029, 0.6948], ["O", 0.5262, 0.8213, 0.8346], ["O", 0.4068, 0.2209, 0.8368], ["O", 0.5409, 0.4522, 0.7171], ["Sc", 0.9929, 0.3345, 0.9357], ["O", 0.2779, 0.4511, 0.7207], ["O", 0.0011, 0.9933, 0.9609], ["Hf", 0.8628, 0.6081, 0.8041], ["O", 0.679, 0.0158, 0.7099], ["O", 0.5361, 0.8266, 0.7715], ["O", 0.3361, 0.6692, 0.9613], ["O", 0.9465, 0.4573, 0.8007], ["Sc", 0.9406, 0.8501, 0.873], ["O", 0.983, 0.0081, 0.6627], ["Hf", 0.6005, 0.3357, 0.7432], ["O", 0.6551, 0.3295, 0.6594], ["O", 0.831, 0.6535, 0.9638], ["O", 0.4545, 0.2635, 0.7792], ["Sc", 0.1618, 0.9835, 0.9374], ["Hf", 0.6704, 0.6495, 0.692], ["O", 0.0191, 0.3034, 0.7739], ["O", 0.1838, 0.4025, 0.9075], ["O", 0.0529, 0.7469, 0.7796], ["Hf", 0.157, 0.4473, 0.8093], ["O", 0.9629, 0.0419, 0.7339], ["Hf", 0.4475, 0.4076, 0.8114], ["O", 0.1573, 0.3225, 0.9634], ["O", 0.5356, 0.7027, 0.7155], ["O", 0.4947, 0.0053, 0.6624], ["N", 0.5972, 0.4281, 0.9075], ["O", 0.2078, 0.6252, 0.8349], ["Sc", 0.9944, 0.7021, 0.6907], ["O", 0.6663, 0.8186, 0.6625], ["O", 0.5119, 0.0258, 0.9615], ["O", 0.8256, 0.1703, 0.6606], ["Sc", 0.4964, 0.8458, 0.9431], ["O", 0.177, 0.8483, 0.963], ["N", 0.6603, 0.8097, 0.9592], ["Sc", 0.7322, 0.1203, 0.8839], ["O", 0.6362, 0.9482, 0.909], ["O", 0.5056, 0.5003, 0.6598], ["Hf", 0.1372, 0.2337, 0.7475], ["O", 0.5498, 0.6049, 0.789], ["O", 0.9288, 0.1416, 0.8982], ["Hf", 0.3057, 0.0716, 0.8005], ["O", 0.7092, 0.2114, 0.767], ["N", 0.1808, 0.3416, 0.6635], ["O", 0.4935, 0.4976, 0.9622], ["N", 0.8399, 0.7233, 0.719], ["O", 0.0061, 0.5136, 0.6622], ["N", 0.1696, 0.8476, 0.6643], ["Sc", 0.291, 0.0673, 0.8733], ["O", 0.7943, 0.0345, 0.7975], ["O", 0.4958, 0.1352, 0.8893], ["N", 0.1357, 0.8797, 0.7242]]}, "definitions": "The barrier for holes is the channel's valence edge less the insulator's, and that for electrons is the insulator's conduction edge less the channel's. By our own rule, the glass's valence edge passes over one filled level for every 20 anions, which in oxides usually puts it 0.2 to 0.7 eV under the highest, and with nitrogen can put it further. Its conduction edge passes over up to as many empty levels that are spread over fewer than ten atoms.", "run_times": ["r²SCAN and HSE06 on the channel's crystal (8 atoms): 8 s on 16 vCPUs (Intel Xeon).", "melt, quench and vibrations of the glass with PET-MAD, 6 runs (101 atoms): 1,598 to 2,360 s each on 4 vCPUs (AMD EPYC).", "r²SCAN relaxation of the glass in the DFT code, 6 runs (101 atoms): 128 to 354 s each on 16 vCPUs (AMD EPYC, Intel Xeon).", "levels of the glass in the DFT code, once with HSE06 and twice with dielectric-dependent PBE0, 6 runs (101 atoms): 364 to 923 s each on 16 vCPUs (AMD EPYC, Intel Xeon).", "melt and quench of the insulator on the channel with PET-MAD, 10 runs (275 atoms): 713 to 1,452 s each on 16 vCPUs (AMD EPYC, Intel Xeon).", "r²SCAN relaxation of the stack in the DFT code, 10 runs (371 atoms): 245 to 715 s each on 16 vCPUs (Intel Xeon)."]}